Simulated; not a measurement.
{"formula": "Gd2Fe12P7", "space_group": "Pm", "property": "plasma frequency and Fermi velocity", "method": {"name": "r²SCAN", "program": "The DFT code and BoltzTraP2 26.3.1", "known_error": "In our tests on 28 metals, its plasma frequencies missed the measured ones by 13% in the median and were mostly too high, most of all in the magnets Fe and FeSn, at 1.7 and 2.6 times the measured."}, "notes": ["BoltzTraP2 interpolated the bands from 558 irreducible k-points. The sums over the Fermi surface are at 300 K, without spin–orbit coupling. The plasma frequency is Drude's, unscreened. All electrons are taken to have one mean free path λ, which isn't calculated. Correlations that make electrons heavier are left out.", "These are the figures of the magnetic order that is given, and can change much with that order.", "The remaining notes are on the crystal's structure and ground state.", "r²SCAN puts the magnetic metals Cr, Fe and Co too low in energy beside many of their compounds, so one that has been made can seem unstable, most of all where that element is among its competing phases.", "A non-collinear magnetic order, of which none was calculated, may be lower.", "r²SCAN can give a metal moments that are too large, or that the real one lacks, and can choose the wrong order."], "caution": "The crystal's structure or ground state is in some doubt; see the notes after the results.", "values": {"plasma_frequency_eV": 1.19, "rms_fermi_velocity_1e5_m_per_s": 1.25, "resistivity_times_mean_free_path_1e-16_ohm_m2": 47.5, "lowest_plasma_frequency_eV": 1.0, "highest_plasma_frequency_eV": 1.39, "resistivity_times_mean_free_path_along_best_axis_1e-16_ohm_m2": 36.3, "resistivity_times_mean_free_path_along_worst_axis_1e-16_ohm_m2": 63.1, "spin_polarisation_of_current_percent": -4}, "structure": {"cell": {"a": 9.273, "b": 3.614, "c": 9.329, "beta": 119.34}, "sites": [["Gd", "1a", 0, 0, 0], ["Gd", "1b", 0.3318, 0.5, 0.669], ["Fe", "1a", 0.0873, 0, 0.382], ["Fe", "1a", 0.2951, 0, 0.9082], ["Fe", "1a", 0.3897, 0, 0.212], ["Fe", "1a", 0.6189, 0, 0.7087], ["Fe", "1a", 0.7789, 0, 0.1762], ["Fe", "1a", 0.8209, 0, 0.6092], ["Fe", "1b", 0.0493, 0.5, 0.7649], ["Fe", "1b", 0.2321, 0.5, 0.2849], ["Fe", "1b", 0.5552, 0.5, 0.1345], ["Fe", "1b", 0.5774, 0.5, 0.4675], ["Fe", "1b", 0.7088, 0.5, 0.9435], ["Fe", "1b", 0.8973, 0.5, 0.4322], ["P", "1a", 0.0816, 0, 0.6348], ["P", "1a", 0.375, 0, 0.4548], ["P", "1a", 0.5487, 0, 0.9268], ["P", "1a", 0.6709, 0, 0.3401], ["P", "1b", 0.2528, 0.5, 0.0334], ["P", "1b", 0.7945, 0.5, 0.75], ["P", "1b", 0.9412, 0.5, 0.2023]], "relaxed_in": "r²SCAN", "starting_structure": "a calculated one from the Materials Project"}, "ground_state": {"method": "r²SCAN", "program": "dft", "energy_above_hull_meV_per_atom": 40, "magnetic_order": "ferrimagnetic", "kind_of_order_is_decided_in_this_method": false}, "notes_on_the_results": {"notes": ["The plasma frequency is 1.39 eV along b, 1.15 at 8° from the normal to the bc plane and 1.00 at 8° from c, with a root mean square of 1.19.", "The resistivity times λ is 36.3 × 10⁻¹⁶ Ω m² along b, 50.5 at 12° from a and 63.1 at 12° from the normal to the ab plane, with a harmonic mean of 47.5.", "The mean plasma frequency is 0.82 eV for the majority spin and 0.86 eV for the minority spin, which add in squares. In these sums the two spins have 0.28 and 0.17 states per eV and atom, with root-mean-square velocities of 1.11 and 1.45 × 10⁵ m/s. With one relaxation time, the current's spin polarisation is 4%, in favour of the minority spin.", "The remaining notes are on the crystal's structure and ground state.", "The crystal's relaxation began in space group P-6 with 21 atoms in the primitive cell, and didn't keep that symmetry.", "The magnetic order is undecided, since the lowest states are too close to rank with confidence."]}, "run_times": {"this_property": ["r²SCAN single point with band energies, 8 runs (21 atoms, 504 k-points, spin-polarised): from 2.1 min to 4.1 min (both of those: bands at 160 k-points) on 16 vCPUs (AMD EPYC), summing to 25 min.", "BoltzTraP2, band interpolation and Boltzmann transport, 3 runs (21 atoms): from 6 s (19 bands, 80 irreducible k-points) to 7 s (19 bands, 558 irreducible k-points) on 4 vCPUs, summing to 20 s.", "Together these used 6.6 vCPU-hours."]}}